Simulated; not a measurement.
{"formula": "Nd2W2O9", "space_group": "P2_1/c", "property": "refractive index and optical absorption", "method": {"name": "r²SCAN by independent particles, moved to HSE06's gap, without excitons, local fields, phonons or spin–orbit coupling", "program": "our DFT code", "known_error": "We have no test with 4f electrons held in the core, and in our tests on 54 other crystals with direct gaps over 1.2 eV, it missed the refractive index measured below the gap by 3% on average."}, "notes": ["If p, d or f levels of W form a band edge, spin–orbit coupling mixes them, which can brighten a weak or forbidden transition, though not one that parity forbids, and can shrink the spread between polarisations. The 4f electrons of Nd are held in the core, so every transition from or to them is missing, and the real crystal can absorb light below these onsets.", "The onsets share the error of HSE06's gap. In our tests on 35 oxides of early transition metals to which it gave over 4 eV, HSE06's gap was always wider than the measured one, mostly an edge of absorption, by 1.0 eV on average.", "The remaining notes are on the crystal's structure and ground state.", "Nd is calculated as trivalent, with its 4f electrons held in the core, so their moment and levels are left out. Its PAW file is pslibrary's, regenerated with an added f projector that was set by agreement with VASP.", "The gap in r²SCAN is usually too narrow, but the 4f levels that are left out, above all Pr's and Tb's, can really lie inside a wide gap, and make the real one narrower still.", "The ground state's values with spin–orbit coupling are our DFT code's without it, plus the changes that VASP finds in r²SCAN, since our DFT code can't add it with our PAW files that hold 4f electrons in the core."], "values": {"refractive_index_at_long_wavelengths": 2.16, "electronic_permittivity": 4.66, "refractive_index_at_589_nm": 2.21, "refractive_index_at_589_nm_by_polarisation": {"at 45° from c": 2.15, "along b": 2.2, "at 27° from a": 2.28}, "birefringence_at_long_wavelengths": 0.109, "birefringence_at_589_nm": 0.126, "abbe_number": 29, "onset_of_direct_absorption_at_1_per_μm_eV": 4.8, "onset_above_band_gap_eV": 0.0, "onset_of_direct_absorption_at_10_per_μm_eV": 4.83, "direct_absorption_at_589_nm_per_μm": 0, "efficiency_of_an_ideal_solar_cell_0.5_μm_thick_by_direct_absorption_percent": 0.0}, "structure": {"cell": {"a": 7.654, "b": 9.885, "c": 9.273, "beta": 107.41}, "sites": [["Nd", "4e", 0.2172, 0.046, 0.4277], ["Nd", "4e", 0.2723, 0.0539, 0.8456], ["W", "4e", 0.0751, 0.7251, 0.4638], ["W", "4e", 0.4295, 0.7472, 0.263], ["O", "4e", 0.0065, 0.0964, 0.1769], ["O", "4e", 0.0532, 0.1059, 0.6068], ["O", "4e", 0.0884, 0.2093, 0.9286], ["O", "4e", 0.2381, 0.6349, 0.1419], ["O", "4e", 0.2412, 0.6893, 0.8609], ["O", "4e", 0.2705, 0.6226, 0.5776], ["O", "4e", 0.4004, 0.2178, 0.3374], ["O", "4e", 0.4544, 0.0911, 0.658], ["O", "4e", 0.4887, 0.1203, 0.0947]], "relaxed_in": "r²SCAN", "starting_structure": "a measured one from the Crystallography Open Database"}, "ground_state": {"method": "r²SCAN", "program": "our DFT code", "energy_above_hull_meV_per_atom": 0, "magnetic_order_without_4f_moments": "none"}, "notes_on_the_results": {"notes": ["Every transition is moved up by 1.07 eV, which makes the least direct gap 4.80 eV, as in HSE06. That is also its band gap, to within 0.02 eV.", "The transition across r²SCAN's least direct gap, at Γ, is weak: its Kane energy 2|p|²/m is 0.87 eV, as a mean over polarisations. That is summed over the 2 transitions within about 0.03 eV of the lowest. The first transition at that point whose mean Kane energy is 1 eV or more lies 0.78 eV higher. But absorption is strong just above that gap, so the transition across the least direct gap doesn't describe the edge.", "Some polarisation reaches 1 per μm at 4.80 eV, and at 5.02 eV all of them do, a spread of 0.22 eV. The first polarisation lies at 22° from c and the last along b, 90° apart.", "Up to 12 eV, the mean ε₂, smoothed by 0.1 eV, has peaks of 7.2 at 6.1 eV and 5.7 at 10.4 eV."]}, "run_times": {"this_property": ["Our DFT code, HSE06 single point with band energies (52 atoms, 8 k-points, bands at 4 k-points): 4.5 min on 32 vCPUs (AMD EPYC).", "Our DFT code, r²SCAN single point with independent-particle optics (52 atoms, 24 k-points, 435 bands, k·p interpolation between the k-points): 1.8 min on 16 vCPUs (AMD EPYC).", "Our DFT code, r²SCAN single point with independent-particle optics (52 atoms, 24 k-points, 1 k-point for the optics, 166 empty bands): 50 s on 16 vCPUs (AMD EPYC).", "Together these used 3.1 vCPU-hours."]}}